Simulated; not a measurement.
{"formula": "Zr2NiRuBi2", "space_group": "I-42d", "property": "phonon spectrum", "method": {"name": "harmonic phonons by finite displacements in r²SCAN", "program": "The DFT code for the forces and phonopy 4.13 for the interpolation, with our own scripts for the force constants and sums", "known_error": "In our tests of r²SCAN on insulators without moments, the highest optical frequency at Γ, without any longitudinal shift, was typically 1.3% from the measured one (91 crystals) and the entropy at 298 K 1.2% (62), with nine in ten within about 6 and 4%, but one soft polar mode was 30% too low."}, "notes": ["The force constants are from frozen waves at 4 distinct wavevectors, on a superlattice that is at least 12 Å across.", "The LO–TO splitting is from Born charges and ε∞ found by perturbation theory with r²SCAN.", "The optical frequencies at Γ are without the shift of the longitudinal modes.", "The sums over the modes are given whether or not the crystal survives to each temperature, and leave out anharmonicity and thermal expansion.", "An instability between the calculated wavevectors could be missed, as could a weak one to a uniform strain.", "The Debye temperature is that of a Debye spectrum with the same mean frequency, and can lie far from the usual one, which rests on the sound waves.", "The dispersion's lines are in the reciprocal axes of the conventional cell, and run from Γ up to the wave that doubles the primitive cell. A point with * is interpolated, which is least sure for the lowest branches, and can make a real mode imaginary. At ζ = 0 the longitudinal modes have their shift for that direction.", "Wavevectors q are in the reciprocal axes of the conventional cell.", "The vibrations are calculated without spin–orbit coupling, which can shift them with such heavy atoms.", "The remaining notes are on the crystal's structure and ground state.", "Without spin–orbit coupling, the gap in r²SCAN of a compound of Pb, Bi or Po can be far wider than the real one, as it is in PbTe and Bi₂Te₃."], "values": {"has_imaginary_modes": false, "highest_frequency_cm-1": 240, "optical_frequencies_at_gamma_cm-1": [70, 79, 81, 81, 83, 86, 97, 107, 107, 156, 156, 157, 158, 164, 164, 165, 172, 172, 181, 181, 189, 191, 191, 195, 196, 199, 199, 201, 203, 207, 207, 211, 211], "highest_longitudinal_frequency_at_gamma_cm-1": 240, "frequencies_at_zone_boundary_cm-1": {"q = (0, 0, 1)": [55, 55, 56, 56, 79, 79, 79, 79, 85, 85, 108, 108, 143, 143, 162, 162, 165, 165, 166, 166, 167, 167, 191, 191, 193, 193, 195, 195, 197, 197, 200, 200, 217, 217, 237, 237], "q = (1/2, 0, 1/2)": [60, 64, 70, 72, 78, 82, 91, 94, 102, 106, 110, 110, 140, 146, 150, 151, 159, 165, 166, 169, 174, 175, 176, 179, 191, 191, 194, 194, 195, 196, 197, 202, 211, 213, 226, 240], "q = (1/2, 1/2, 0)": [73, 73, 88, 88, 91, 91, 93, 93, 112, 112, 122, 122, 142, 142, 146, 146, 149, 149, 161, 161, 176, 176, 183, 183, 192, 192, 192, 192, 194, 194, 196, 196, 213, 213, 225, 225]}, "dispersion_cm-1": {"(ζ, 0, 0)": {"ζ = 0": [0, 0, 0, 70, 79, 81, 81, 83, 86, 97, 107, 107, 156, 157, 157, 158, 164, 164, 165, 172, 172, 181, 181, 189, 191, 191, 195, 196, 199, 201, 202, 203, 207, 211, 211, 240], "ζ = 1/2*": [55, 56, 71, 75, 82, 84, 90, 91, 105, 107, 114, 115, 140, 142, 143, 156, 159, 165, 166, 166, 170, 176, 177, 181, 191, 192, 194, 195, 195, 197, 197, 202, 203, 222, 225, 238], "ζ = 1": [55, 55, 56, 56, 79, 79, 79, 79, 85, 85, 108, 108, 143, 143, 162, 162, 165, 165, 166, 166, 167, 167, 191, 191, 193, 193, 195, 195, 197, 197, 200, 200, 217, 217, 237, 237]}, "(ζ, ζ, 0)": {"ζ = 0": [0, 0, 0, 70, 79, 81, 81, 83, 86, 97, 107, 107, 156, 157, 157, 158, 164, 164, 165, 172, 172, 181, 181, 189, 191, 191, 195, 196, 199, 201, 202, 203, 207, 211, 211, 240], "ζ = 1/4*": [43, 49, 77, 79, 86, 89, 92, 93, 95, 97, 106, 108, 148, 151, 153, 154, 156, 165, 165, 168, 173, 176, 178, 180, 190, 192, 192, 194, 198, 198, 204, 205, 208, 209, 217, 236], "ζ = 1/2": [73, 73, 88, 88, 91, 91, 93, 93, 112, 112, 122, 122, 142, 142, 146, 146, 149, 149, 161, 161, 176, 176, 183, 183, 192, 192, 192, 192, 194, 194, 196, 196, 213, 213, 225, 225]}, "(0, 0, ζ)": {"ζ = 0": [0, 0, 0, 70, 80, 81, 81, 83, 86, 97, 107, 107, 156, 156, 158, 158, 164, 164, 165, 172, 172, 181, 181, 189, 191, 191, 195, 196, 199, 199, 203, 207, 207, 211, 211, 238], "ζ = 1/2*": [30, 30, 61, 73, 73, 76, 80, 84, 86, 92, 92, 104, 156, 160, 162, 162, 162, 165, 165, 169, 169, 171, 184, 184, 192, 192, 194, 194, 199, 199, 201, 202, 213, 213, 228, 238], "ζ = 1": [55, 55, 56, 56, 79, 79, 79, 79, 85, 85, 108, 108, 143, 143, 162, 162, 165, 165, 166, 166, 167, 167, 191, 191, 193, 193, 195, 195, 197, 197, 200, 200, 217, 217, 237, 237]}}, "density_of_states": {"bin_width_cm-1": 20, "percent_of_modes": [0, 1, 2, 8, 15, 8, 0, 14, 17, 22, 7, 6, 0]}, "mean_frequency_cm-1": 151, "mean_frequency_by_element_cm-1": {"Zr": 166, "Ni": 181, "Ru": 175, "Bi": 109}, "debye_temperature_of_the_mean_frequency_K": 290, "widest_gap_cm-1": 18, "branch_groups": [{"branches": 12, "range_cm-1": [0, 122], "kinetic_energy_percent": {"Bi": 75, "Zr": 14}}, {"branches": 24, "range_cm-1": [140, 240], "kinetic_energy_percent": {"Zr": 43, "Ni": 23, "Ru": 21, "Bi": 12}}], "zero_point_energy_meV_per_atom": 28.1, "vibrational_free_energy_meV_per_atom": {"50 K": 28, "100 K": 24, "200 K": 3, "298 K": -28, "600 K": -168, "1000 K": -413}, "vibrational_entropy_J_per_K_mol_atoms": {"50 K": 3.6, "100 K": 12.1, "200 K": 26.0, "298 K": 35.3, "600 K": 52.3, "1000 K": 64.9}, "isochoric_heat_capacity_J_per_K_mol_atoms": {"50 K": 7.7, "100 K": 16.9, "200 K": 22.4, "298 K": 23.8, "600 K": 24.6, "1000 K": 24.8}, "isochoric_specific_heat_at_298_K_J_per_g_K": 0.188, "mean_on_site_force_constant_N_per_m": {"Zr": 157, "Ni": 117, "Ru": 195, "Bi": 170}, "rms_displacement_along_one_axis_at_298_K_Å": {"Zr": 0.069, "Ni": 0.075, "Ru": 0.065, "Bi": 0.068}, "rms_displacement_along_one_axis_at_0_K_Å": {"Zr": 0.035, "Ni": 0.042, "Ru": 0.033, "Bi": 0.029}, "rms_displacement_by_axis_at_298_K_Å": {"Zr": {"c": 0.069, "perpendicular to c": 0.069}, "Ni": {"c": 0.075, "perpendicular to c": 0.075}, "Ru": {"c": 0.065, "perpendicular to c": 0.065}, "Bi": {"c": 0.068, "perpendicular to c": 0.068}}}, "structure": {"cell": {"a": 6.333, "c": 12.638}, "sites": [["Zr", "8d", 0.2538, 0.25, 0.125], ["Ni", "4a", 0, 0, 0], ["Ru", "4b", 0, 0, 0.5], ["Bi", "8d", 0.7592, 0.25, 0.125]], "relaxed_in": "r²SCAN", "starting_structure": "a calculated one from the Open Quantum Materials Database"}, "ground_state": {"method": "r²SCAN", "program": "dft", "energy_above_hull_meV_per_atom": 0, "magnetic_order": "none"}, "notes_on_the_results": {"notes": ["The zone's boundary is listed only where a wave doubles the cell. The softest mode there has 62% of its kinetic energy on Bi, 20% on Zr and 12% on Ru, and moves the atoms mostly perpendicular to c. Bi moves furthest."]}, "run_times": {"this_property": ["r²SCAN single point (12 atoms, 256 k-points): 48 s on 4 vCPUs (AMD EPYC).", "r²SCAN single point, 47 runs: from 21 s (12 atoms, 256 k-points) to 1.7 min (24 atoms, 128 k-points) on 16 vCPUs (AMD EPYC), summing to 53 min.", "r²SCAN DFPT permittivity and Born charges with their ground state (12 atoms, 5×5×5 k-mesh, further k-points of its own for the field's response): 49 s on 16 vCPUs (AMD EPYC).", "phonopy, phonon spectrum and thermal properties from given force constants (12 atoms): 3 s on 4 vCPUs (Intel Xeon).", "phonopy, phonon density of states from given force constants (12 atoms): 2 s on 4 vCPUs (Intel Xeon).", "phonopy, phonon dispersion from given force constants (12 atoms): 1 s on 4 vCPUs (Intel Xeon).", "Together these used 14 vCPU-hours."]}}